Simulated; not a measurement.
{"formula": "Rb3Mg2SnF9", "space_group": "P-3m1", "property": "electric field gradients and quadrupole couplings", "method": {"name": "r²SCAN", "program": "dft", "known_error": "In our tests on 74 crystals, 83 quadrupole couplings of various elements lay typically 10% from the measured ones, and within 25% four times in five, though small ones can be far off."}, "notes": ["The gradients are for atoms at rest. Vzz is the tensor's principal value of largest size. A coupling is the size of eQVzz/h, for the isotope's tabulated quadrupole moment Q (Stone, IAEA, INDC(NDS)-0833, 2021). A site's number counts its element's sites in the structure's order.", "Spin–orbit coupling is left out, which can move the gradients at and beside Sn. In our tests it moved some heavy elements' by next to nothing, and Bi's in Bi₂Se₃ by over half.", "The remaining notes are on the crystal's structure and ground state.", "The gap of a halide in r²SCAN is typically 25 to 35% too narrow, by our tests.", "With spin–orbit coupling a gap in r²SCAN is usually too narrow, so it needn't be nearer the real one than the gap without."], "structure": {"cell": {"a": 5.977, "c": 7.47}, "sites": [["Rb", "1a", 0, 0, 0], ["Rb", "2d", "1/3", "2/3", 0.3269], ["Mg", "2d", "1/3", "2/3", 0.8531], ["Sn", "1b", 0, 0, 0.5], ["F", "3e", 0.5, 0, 0], ["F", "6i", 0.1793, 0.8207, 0.6934]], "relaxed_in": "r²SCAN", "starting_structure": "a calculated one from the Alexandria database"}, "values": {"sites": {"Rb1": {"Vzz_1e21_V_per_m2": 0.54, "asymmetry": 0.0, "isotope": "87Rb", "quadrupole_coupling_size_MHz": 1.74, "highest_NQR_line_MHz": 0.872}, "Rb2": {"Vzz_1e21_V_per_m2": 0.73, "asymmetry": 0.0, "isotope": "87Rb", "quadrupole_coupling_size_MHz": 2.37, "highest_NQR_line_MHz": 1.18}, "Mg": {"Vzz_1e21_V_per_m2": 0.142, "asymmetry": 0.0, "Vzz_axis": "along c", "isotope": "25Mg", "quadrupole_coupling_size_MHz": 0.684, "highest_NQR_line_MHz": 0.205}, "Sn": {"Vzz_1e21_V_per_m2": -2.1, "asymmetry": 0.0}, "F1": {"Vzz_1e21_V_per_m2": 5.26, "asymmetry": 0.03}, "F2": {"Vzz_1e21_V_per_m2": 4.62, "asymmetry": 0.05}}}, "ground_state": {"method": "r²SCAN", "program": "dft", "energy_above_hull_meV_per_atom": 59, "magnetic_order": "none"}, "run_times": {"this_property": ["r²SCAN single point with electric field gradients (15 atoms, 240 k-points): 19 s on 4 vCPUs (Intel Xeon)."]}}